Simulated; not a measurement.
{"material": "amorphous Hf₀.₉Dy₀.₁O₁.₉₅ on 4H-SiC", "family": "amorphous insulators on GaN and silicon carbide", "design": {"channel": "4H-SiC", "host": "Hf", "guest": "Dy", "share": 0.1, "nitrogen": 0}, "what": "band alignment of amorphous Hf₀.₉Dy₀.₁O₁.₉₅ on 4H-SiC(0001)", "method": "The line-up is the mean of 10 stacks in r²SCAN, and the insulator's edges are the median of 6 vibrating cells in dielectric-dependent PBE0. All were quenched with the learned potential PET-MAD. The channel's edges are HSE06's, with spin–orbit coupling. The code is our DFT code, but for the channel's lattice and spin–orbit shift and the permittivity, which are VASP's. The interfaces are abrupt, with no interlayer. A stack has a gap if r²SCAN gives it over 0.3 eV at its one k-point. The others are averaged in, and the barriers are unsound if they are the majority. The optical permittivity is from r²SCAN in VASP.", "check_against_measurements": {"summary": "Barriers for holes were compared with 18 photoemission values from three groups, mostly of simple oxides on GaN. A change of insulator within one group's values was 0.63 eV off, against 1.03 eV for predicting no change, but among the metal oxides alone it was hardly better than predicting no change. Barriers for electrons failed the same check (1.6 eV off, no better than no change), and oxynitrides, the interface's own dipole and the other properties are unchecked.", "properties": {"barrier for holes": {"bar": "missed, with an error in a change of 0.63 eV, where 0.5 was allowed and predicting no change gives 1.03", "least_change_taken_as_resolved": "0.65 eV"}}, "failed": {"barrier for electrons": "an error in a change of 1.63 eV, against a bar of 0.50 and 1.60 for predicting no change"}}, "known_limit": "Against 12 measured cases on GaN and SiC, ten of this method's conduction edges were within about 0.8 eV, as often high as low. MgO's was about 3 eV too low, and that of an oxide of Al and Ti 1.5 eV too high. So a change in the barrier for electrons between insulators was no better than predicting none. Where our DFT code holds a lanthanide's 4f shell in the core, it uses pslibrary's PAW files with an added f projector. That projector was set by agreement with VASP, so a repeat in VASP isn't wholly independent.", "caveats": ["The learned potential treated Dy as Y. DFT has Dy with its 4f shell in the core, so the edges leave out any 4f levels.", "By our own rule, a cell is partly crystallised if its cations' strongest Bragg peak is over half a perfect crystal's. Glassy ones have 0.15 to 0.4 of it, and some lie between.", "The hybrid's gaps of these glasses can miss those of real films by about 2 eV either way. Silica's is 9.9 eV against a measured 8.9 (Afanas'ev and Stesmans, 2000), and MgO's barriers on GaN are 2.3 eV for holes and 0.1 for electrons, against a measured 1.2 and 2.8 (Supardan and colleagues, 2019)."], "against_photoemission": "This very pair wasn't compared. In the check's HfO₂ on 4H-SiC, the insulator's conduction edge over the channel's valence edge is 0.23 eV above one group's measured value, and the barrier for holes is 0.57 eV above one group's measured value. This design may miss by another amount.", "percent_of_stacks_with_a_gap": 100.0, "channel_gap_ev": 3.137, "values": {"electron_barrier_ev": 0.752, "hole_barrier_ev": 2.129, "insulator_gap_ev": 6.018, "density_g_cm3": 8.918, "optical_permittivity": 4.098}, "standard_errors_of_sampling": {"electron_barrier_ev": 0.132, "hole_barrier_ev": 0.082, "insulator_gap_ev": 0.115, "density_g_cm3": 0.101, "optical_permittivity": 0.048}, "partly_crystallised_but_counted_with_the_rest": {"stacks": "0 of 10", "cells_of_the_glass": "0 of 6"}, "definitions": "The barrier for holes is the channel's valence edge less the insulator's, and that for electrons is the insulator's conduction edge less the channel's. By our own rule, the glass's valence edge passes over one filled level for every 20 anions, which in oxides usually puts it 0.2 to 0.7 eV under the highest, and with nitrogen can put it further. Its conduction edge passes over up to as many empty levels that are spread over fewer than ten atoms.", "run_times": ["r²SCAN and HSE06 on the channel's crystal in our DFT code (8 atoms): 8 s on 16 vCPUs (Intel Xeon).", "melt, quench and vibrations of the glass with PET-MAD, 6 runs (103 atoms): 875 to 1,876 s each on 4 vCPUs (AMD EPYC, Intel Xeon).", "r²SCAN relaxation of the glass in our DFT code, 6 runs (103 atoms): 170 to 494 s each on 16 vCPUs (AMD EPYC, Intel Xeon).", "levels of the glass in our DFT code, once with HSE06 and twice with dielectric-dependent PBE0, 6 runs (103 atoms): 437 to 1,045 s each on 16 vCPUs (AMD EPYC, Intel Xeon).", "melt and quench of the insulator on the channel with PET-MAD, 10 runs (283 atoms): 906 to 2,776 s each on 16 vCPUs (AMD EPYC, Intel Xeon).", "r²SCAN relaxation of the stack in our DFT code, 10 runs (379 atoms): 238 to 1,894 s each on 16 vCPUs (AMD EPYC, Intel Xeon)."]}